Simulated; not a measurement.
{"formula": "Sc2MgSn3", "space_group": "C2/c", "property": "orbital make-up of the electronic states", "method": {"name": "r²SCAN, with Löwdin's projections of the states", "program": "our DFT code", "known_error": "In our tests on 61 crystals, our DFT code and VASP agreed within 0.05 eV on a centre and 1 point on a share nine times in ten, but another choice of orbitals often changes a share by 10 to 60% of itself, and typically moves a centre by 0.1 eV, or by 0.3 for an early metal's d and 0.7 for a metal's p."}, "notes": ["Our DFT code projects the states on free atoms' orbitals, made orthogonal by Löwdin's method, and our own script averages over energy, so counts and shares are approximate.", "A shell's centre is the mean energy of the middle 80% of its filled states, over all its element's atoms, and its marks are the means around their 10% and 90% points. Its count includes its share of the bonds, so a formally empty shell has one too.", "Energies are from the Fermi level, and states are counted down to −17 eV. A shell may have gaps between its marks, so its centre is a mean and needn't be a level. Weight in a distant band can pull a mark far out, and the centre too.", "Densities of states are of both spins, and are converged to about 5%, except beside narrow peaks and in dips. Those at the Fermi level are averaged over about 0.1 eV, so beside a steep edge they take in its tail.", "The rest of the states lies in shells that aren't named, such as most elements' outer s, or in no orbital, as between the atoms. Most metals' empty p shells aren't projected on, so their neighbours' counts and shares take in part of that weight.", "The d shell of Sc is wide enough to take in part of the neighbours' states, so its weight in the filled states and at the Fermi level can be too high.", "These states are calculated without spin–orbit coupling, which would split Sn 5p."], "values": {"filled_shells": {"Sc 3d": {"electrons_per_atom": 1.9, "centre_eV": -1.56, "lower_mark_eV": -5.4, "upper_mark_eV": -0.3}, "Sn 5s": {"electrons_per_atom": 1.5, "centre_eV": -7.27, "lower_mark_eV": -9.4, "upper_mark_eV": -2.9}, "Sn 5p": {"electrons_per_atom": 3.1, "centre_eV": -2.6, "lower_mark_eV": -6.2, "upper_mark_eV": -0.7}}, "states_at_the_fermi_level_per_eV_per_atom": 0.44, "mean_states_per_eV_per_atom_in_ranges_from_the_fermi_level": {"−1.5 to 0 eV": 0.61, "−0.3 to 0 eV": 0.44, "0 to 0.3 eV": 0.36, "0 to 1.5 eV": 0.54}, "shares_at_the_fermi_level_percent": {"Sc 3d": 50, "Sn 5p": 38, "Sn 5s": 3, "the rest": 9}, "states_at_the_fermi_level_per_eV_per_atom_of_its_element": {"Sc 3d": 0.65, "Sn 5s": 0.026, "Sn 5p": 0.33}}, "structure": {"cell": {"a": 15.706, "b": 5.976, "c": 5.946, "beta": 99.75}, "sites": [["Sc", "8f", 0.1642, 0.1336, 0.0818], ["Mg", "4e", 0, 0.4163, 0.25], ["Sn", "4e", 0, 0.9158, 0.25], ["Sn", "8f", 0.1707, 0.3674, 0.578]], "relaxed_in": "r²SCAN", "starting_structure": "a calculated one from the Alexandria database"}, "ground_state": {"method": "r²SCAN", "program": "our DFT code", "energy_above_hull_meV_per_atom": 58, "magnetic_order": "none"}, "notes_on_the_results": {"notes": ["Within 1.5 eV of the Fermi level the density of states, per eV and atom and averaged over about 0.1 eV, is highest (0.91) at the upper end of that range. Within 1.5 eV of the Fermi level it is lowest (0.30) at +0.30 eV."]}, "run_times": {"this_property": ["Our DFT code, r²SCAN single point with density of states (12 atoms, 294 k-points, 1,584-point k-mesh for the density of states): 63 s on 16 vCPUs (AMD EPYC)."]}}